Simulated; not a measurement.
{"formula": "Ti2Fe2Ir2InGa", "space_group": "P-4m2", "property": "Mössbauer parameters", "of": {"nucleus": "193Ir"}, "method": {"name": "r²SCAN", "program": "dft", "known_error": "These runs use the DFT code's usual PAW data, as the ground state did."}, "notes": ["The hyperfine field rests on the calculated magnetic order, leaves out its orbital and dipolar parts, which can be as large, and isn't given as a value. It has hardly been tested at this nucleus, and may be several times off.", "Spin–orbit coupling is left out, which can move the gradients at and beside Ir and In. In our tests it moved some heavy elements' by next to nothing, and Bi's in Bi₂Se₃ by over half.", "The gradients are those of the magnetic state, whose order, uneven filling of the orbitals or slight distortion can give a site a gradient or an asymmetry that the structure's symmetry forbids.", "The remaining notes are on the crystal's structure and ground state.", "r²SCAN puts the magnetic metals Cr, Fe and Co too low in energy beside many of their compounds, so one that has been made can seem unstable, most of all where that element is among its competing phases.", "r²SCAN can give a metal moments that are too large, or that the real one lacks, and can choose the wrong order."], "values": {"sites": {"Ir": {"isomer_shift_mm_per_s": 0.62, "quadrupole_splitting_mm_per_s": -0.25, "Vzz_1e21_V_per_m2": -1.56, "asymmetry": 0.54, "Vzz_axis": "at right angles to c", "contact_hyperfine_field_T": null}}}, "structure": {"cell": {"a": 4.373, "c": 6.115}, "sites": [["Ti", "1a", 0, 0, 0], ["Ti", "1c", 0.5, 0.5, 0.5], ["Fe", "2g", 0, 0.5, 0.262], ["Ir", "2g", 0, 0.5, 0.7324], ["In", "1b", 0.5, 0.5, 0], ["Ga", "1d", 0, 0, 0.5]], "relaxed_in": "r²SCAN", "starting_structure": "a calculated one from the Open Quantum Materials Database"}, "ground_state": {"method": "r²SCAN", "program": "dft", "energy_above_hull_meV_per_atom": 97, "magnetic_order": "antiferromagnetic"}, "notes_on_the_results": {"notes": ["The parameters are for atoms at rest. Velocities are for the γ ray of 73 keV. The splitting has the sign of eQVzz, for the ground level's tabulated quadrupole moment Q of +751 mb (Stone, IAEA, INDC(NDS)-0833, 2021).", "At Ir the calculation gives a contact hyperfine field of size 15.9 T.", "By Löwdin's projections in the DFT code, Ir's d orbitals hold 8.09 electrons, and dxy + dx²−y² − (dxz + dyz)/2 − dz² is −0.01, with z along the axis of Vzz. These counts move charge from anions to cations, so they compare only between sites with like neighbours, and to about 0.03 electron. A positive imbalance makes Vzz more positive, but uneven p orbitals, which aren't counted, often outweigh it.", "The isomer shift is against Ir metal, from the density at the nucleus by a straight line that is fitted to the measured shifts of 7 sites. So few sites make the known error itself unsure, and five of them are complex ions, which we calculated in salts of our own choice."]}, "run_times": {"this_property": ["r²SCAN single point with electric field gradients (8 atoms, 3,380 k-points, spin-polarised): 1.9 min on 16 vCPUs (Intel Xeon).", "r²SCAN single point with electric field gradients on a coarser k-mesh as a check (8 atoms, 1,694 k-points, spin-polarised): 4.3 min on 4 vCPUs (Intel Xeon).", "r²SCAN single point (8 atoms, 720 k-points, spin-polarised): 72 s on 16 vCPUs (AMD EPYC).", "Together these used 68 vCPU-minutes."]}}